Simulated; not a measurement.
{"formula": "AmMoO4Br", "space_group": "P-1", "property": "orbital make-up of the electronic states", "method": {"name": "r²SCAN, with Löwdin's projections of the states", "program": "our DFT code", "known_error": "In our tests on 61 crystals, our DFT code and VASP agreed within 0.05 eV on a centre and 1 point on a share nine times in ten, but another choice of orbitals often changes a share by 10 to 60% of itself, and typically moves a centre by 0.1 eV, or by 0.3 for an early metal's d and 0.7 for a metal's p."}, "notes": ["Our DFT code projects the states on free atoms' orbitals, made orthogonal by Löwdin's method, and our own script averages over energy, so counts and shares are approximate.", "A shell's centre is the mean energy of the middle 80% of its filled states, over all its element's atoms, and its marks are the means around their 10% and 90% points. Its count includes its share of the bonds, so a formally empty shell has one too.", "What a shell has below the lowest energy that is counted, as in the 2s bands of N, O and F, is left out, so its count can be short.", "Energies are from the valence-band top, and states are counted down to −12 eV. A shell may have gaps between its marks, so its centre is a mean and needn't be a level. Weight in a distant band can pull a mark far out, and the centre too.", "In reality the 5f states of Am are much changed by spin–orbit coupling and by correlation, which are left out, so their figures are only a rough guide.", "The shares of the highest filled and the lowest empty state are means over any states that are degenerate with them. Those within 0.3 eV can differ, since a flatter band nearby can outweigh that state.", "The rest of the states lies in shells that aren't named, such as most elements' outer s, or in no orbital, as between the atoms. Most metals' empty p shells aren't projected on, so their neighbours' counts and shares take in part of that weight.", "The d shell of Am is wide enough to take in part of the neighbours' states, so its weight in the filled states can be too high.", "These states are calculated without spin–orbit coupling, which would split Br 4p.", "The remaining notes are on the crystal's structure and ground state.", "Nearly all the compounds of Am from which the hull is built are copies of like elements' compounds, so a missing competing phase is likelier than usual.", "A partly filled 5f shell has several states in r²SCAN, and a calculation can end in one that is up to 0.1 eV per atom above the lowest, with another gap and another ranking of the magnetic orders. In our tests against measurement, r²SCAN bound trivalent americium too weakly, by about 0.8 eV for each Am atom, and tetravalent by 0.4. So it can make americium divalent where it really isn't.", "The ground state's moments on americium are the spins alone, without the orbital moments that spin–orbit coupling brings. In trivalent americium, the usual kind, the orbital moment cancels the spin, so americium may really have no moment.", "r²SCAN puts the filled 5f levels of americium too high and the empty ones too low, so the real gap may be much wider than r²SCAN's, as it was by 1.5 to 2 eV in our tests of three dioxides.", "With spin–orbit coupling a gap in r²SCAN is usually too narrow, so it needn't be nearer the real one than the gap without.", "r²SCAN can choose the wrong magnetic order, or give one to a crystal that really has none."], "caution": "The crystal's structure or ground state is in some doubt; see the notes after the results.", "values": {"filled_shells": {"Am 6d": {"electrons_per_atom": 1.2, "centre_eV": -4.03, "lower_mark_eV": -6.1, "upper_mark_eV": -1.6}, "Am 5f": {"electrons_per_atom": 6.2, "centre_eV": -0.61, "lower_mark_eV": -2.2, "upper_mark_eV": -0.1}, "Mo 4d": {"electrons_per_atom": 3.4, "centre_eV": -5.6, "lower_mark_eV": -6.2, "upper_mark_eV": -4.5}, "O 2p": {"electrons_per_atom": 4.7, "centre_eV": -3.97, "lower_mark_eV": -5.9, "upper_mark_eV": -2.4}, "Br 4p": {"electrons_per_atom": 5.4, "centre_eV": -1.67, "lower_mark_eV": -3.1, "upper_mark_eV": -0.9}}, "shares_within_0.3_eV_of_the_valence_band_top_percent": {"Am 5f": 87, "Br 4p": 6, "O 2p": 4, "Mo 4d": 1, "the rest": 1}, "shares_within_0.3_eV_of_the_conduction_band_bottom_percent": {"Am 5f": 87, "O 2p": 4, "Br 4p": 3, "Mo 4d": 2, "Am 6d": 1, "the rest": 2}, "shares_of_the_highest_filled_state_percent": {"Am 5f": 74, "Br 4p": 18, "O 2p": 4, "Am 6d": 1, "Mo 4d": 1, "the rest": 2}, "shares_of_the_lowest_empty_state_percent": {"Am 5f": 89, "O 2p": 3, "Br 4p": 3, "Mo 4d": 3, "Am 6d": 1, "the rest": 2}}, "structure": {"cell": {"a": 6.976, "b": 7.378, "c": 11.153, "alpha": 105.7, "beta": 106.88, "gamma": 93.12}, "sites": [["Am", "2i", 0.1131, 0.3474, 0.2308], ["Am", "2i", 0.1552, 0.1285, 0.729], ["Mo", "2i", 0.2266, 0.8117, 0.1347], ["Mo", "2i", 0.275, 0.5992, 0.6285], ["O", "2i", 0.1037, 0.0155, 0.1759], ["O", "2i", 0.1167, 0.6544, 0.203], ["O", "2i", 0.1583, 0.7966, 0.6988], ["O", "2i", 0.1681, 0.725, 0.9643], ["O", "2i", 0.1755, 0.5172, 0.4564], ["O", "2i", 0.2163, 0.4263, 0.7004], ["O", "2i", 0.4631, 0.3429, 0.3288], ["O", "2i", 0.4894, 0.8635, 0.2078], ["Br", "2i", 0.242, 0.0323, 0.4786], ["Br", "2i", 0.3145, 0.293, 0.0219]], "relaxed_in": "r²SCAN", "starting_structure": "a guess, made by putting other elements into another crystal's structure, with its cell estimated from like compounds, by learned potentials and a fit to DFT's volumes"}, "ground_state": {"method": "r²SCAN", "program": "our DFT code", "energy_above_hull_meV_per_atom": 0, "magnetic_order": "antiferromagnetic"}, "notes_on_the_results": {"notes": ["The remaining notes are on the crystal's structure and ground state.", "The ground state's band edges weren't searched for again with spin–orbit coupling, so its gap with that may be too wide."]}, "run_times": {"this_property": ["Our DFT code, r²SCAN single point with density of states (56 atoms, 36 k-points, 240-point k-mesh for the density of states, spin-polarised): 21 min on 16 vCPUs (Intel Xeon)."]}}